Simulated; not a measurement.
{"formula": "InAlSe3", "space_group": "Cmc2_1", "property": "band gap under pressure", "method": {"name": "r²SCAN+rVV10, from cells of slightly less and more volume with the shape and atoms relaxed, at 0 K", "program": "dft", "known_error": "In our tests of r²SCAN on nine mostly stiff crystals without moments, the gap's dE/d ln V was on average 1.0 eV from the measured one and its dE/dP 7 meV per GPa, though a soft crystal's error per GPa can be many times that."}, "notes": ["Its molecules, chains or layers are only weakly bound to one another, so the modulus, and any slope per GPa, is rough.", "The remaining notes are on the crystal's structure and ground state.", "The gap in r²SCAN+rVV10 is typically 20 to 30% too narrow, by our tests."], "caution": "Some of these results are doubtful; see the notes after them.", "structure": {"cell": {"a": 3.927, "b": 20.327, "c": 6.438}, "sites": [["In", "4a", 0, 0.1652, 0], ["Al", "4a", 0, 0.3828, 0.0633], ["Se", "4a", 0, 0.0638, 0.7053], ["Se", "4a", 0, 0.2784, 0.2465], ["Se", "4a", 0, 0.3973, 0.6995]], "relaxed_in": "r²SCAN+rVV10", "starting_structure": "a calculated one from the Alexandria database"}, "values": {"gap_slope_with_pressure_meV_per_GPa": -21.9, "gap_slope_with_log_volume_eV": 0.64, "least_direct_gap_slope_with_log_volume_eV": null, "hydrostatic_bulk_modulus_GPa": 29.4}, "ground_state": {"method": "r²SCAN+rVV10", "program": "dft", "energy_above_hull_meV_per_atom": 8, "band_gap_eV": 1.61, "magnetic_order": "none"}, "notes_on_the_results": {"notes": ["With 2% less and more volume (steps of 0.02 in ln V), and the shape and atoms relaxed, the pressure changes by +0.67 and −0.51 GPa, which is a bulk modulus of 29.4 GPa. Each 1% of volume changes a by 0.12%, b by 0.71% and c by 0.17%.", "The r²SCAN+rVV10 gap changes by −12 meV when squeezed and by +14 meV when stretched, so dE/d ln V is 0.64 eV and dE/dP is −21.9 meV per GPa.", "The least direct gap changes by +14 meV when squeezed and by −33 meV when stretched. Those make no single slope. The squeezed side alone gives a dE/d ln V of −0.71 eV and the stretched side −1.67, and neither counts as a result.", "A slope of under 1 eV in the volume is within the method's error, so even its sign is unsure.", "The remaining notes are on the crystal's structure and ground state.", "The crystal lies 8 meV per atom above another structure of this formula, one from the Materials Project in space group P6_1."]}, "run_times": {"this_property": ["r²SCAN+rVV10 relaxation in a fixed cell, 8 runs (10 atoms, 144 k-points): from 18 s (4 steps) to 32 s (7 steps) on 16 vCPUs (AMD EPYC), summing to 3.1 min.", "r²SCAN+rVV10 single point with band energies, 3 runs (10 atoms, 36 k-points): from 17 s (bands at 35 k-points) to 17 s (bands at 34 k-points) on 4 vCPUs (AMD EPYC), summing to 51 s.", "Together these used 53 vCPU-minutes."]}}